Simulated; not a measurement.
{"formula": "AcFeN2", "space_group": "P3_121", "property": "Bader charges", "method": {"name": "r²SCAN, with Bader's analysis of the density", "program": "our DFT code", "known_error": "In our tests on over 100 crystals, our DFT code's and VASP's mean charges of an element differed by 0.01 e in the median, and by about 0.3 e at most, in perchlorates, where our DFT code's match a calculation with all the electrons."}, "notes": ["A Bader charge is not an oxidation state: in a salt it's usually smaller, and in an alloy it also counts how the atoms share the space.", "Our own script averages the atoms' charges, and gives any maximum of the density on a bond between two like atoms of a non-metal or metalloid to those atoms.", "The values leave out spin–orbit coupling.", "The remaining notes are on the crystal's structure and ground state.", "r²SCAN can choose the wrong magnetic order, or give one to a crystal that really has none."], "caution": "The crystal's structure or ground state is in some doubt; see the notes after the results.", "values": {"mean_charges_e": {"Fe": 1.26, "Ac": 2.02, "N": -1.64}, "mean_basin_volumes_Å3": {"Fe": 10.3, "Ac": 22.8, "N": 15.1}}, "structure": {"cell": {"a": 5.764, "c": 6.602}, "sites": [["Fe", "3a", 0.4225, 0, "1/3"], ["Ac", "3b", 0.3477, 0, "5/6"], ["N", "6c", 0.1332, 0.699, 0.4602]], "relaxed_in": "r²SCAN", "starting_structure": "a calculated one from the Alexandria database"}, "ground_state": {"method": "r²SCAN", "program": "our DFT code", "energy_above_hull_meV_per_atom": 0, "magnetic_order": "antiferromagnetic"}, "notes_on_the_results": {"notes": ["The remaining notes are on the crystal's structure and ground state.", "Without a U, the gap in r²SCAN of a compound with moments on an open d shell can be several times too narrow."]}, "run_times": {"this_property": ["Our DFT code, r²SCAN single point with Bader charges (24 atoms, 144 k-points, spin-polarised): 26 s on 16 vCPUs (AMD EPYC)."]}}